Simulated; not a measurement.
{"formula": "Ti2CuSb3", "space_group": "P-4m2", "property": "plasma frequency and Fermi velocity", "method": {"name": "r²SCAN", "program": "The DFT code and BoltzTraP2 26.3.1", "known_error": "In our tests on 28 metals, its plasma frequencies missed the measured ones by 13% in the median and were mostly too high, most of all in the magnets Fe and FeSn, at 1.7 and 2.6 times the measured."}, "notes": ["BoltzTraP2 interpolated the bands from 1014 irreducible k-points. The sums over the Fermi surface are at 300 K, without spin–orbit coupling. The plasma frequency is Drude's, unscreened. All electrons are taken to have one mean free path λ, which isn't calculated. Correlations that make electrons heavier are left out.", "These are the figures of the magnetic order that is given, and can change much with that order."], "caution": "The crystal's structure or ground state is in some doubt; see the notes after the results.", "structure": {"cell": {"a": 3.782, "c": 8.285}, "sites": [["Ti", "2g", 0, 0.5, 0.2631], ["Cu", "1a", 0, 0, 0], ["Sb", "1b", 0.5, 0.5, 0], ["Sb", "2g", 0, 0.5, 0.6249]], "relaxed_in": "r²SCAN", "starting_structure": "a calculated one from the Materials Project"}, "values": {"plasma_frequency_eV": 3.5, "rms_fermi_velocity_1e5_m_per_s": 3.88, "resistivity_times_mean_free_path_1e-16_ohm_m2": 17.4, "lowest_plasma_frequency_eV": 1.75, "highest_plasma_frequency_eV": 4.1, "resistivity_times_mean_free_path_along_best_axis_1e-16_ohm_m2": 13.2, "resistivity_times_mean_free_path_along_worst_axis_1e-16_ohm_m2": 49.5, "spin_polarisation_of_current_percent": -4}, "ground_state": {"method": "r²SCAN", "program": "dft", "energy_above_hull_meV_per_atom": 71, "magnetic_order": "ferromagnetic", "kind_of_order_is_decided_in_this_method": false}, "notes_on_the_results": {"notes": ["The plasma frequency is 4.10 eV in the ab plane and 1.75 along c, with a root mean square of 3.50.", "The resistivity times λ is 13.2 × 10⁻¹⁶ Ω m² in the ab plane and 49.5 along c, with a harmonic mean of 17.4.", "The mean plasma frequency is 2.43 eV for the majority spin and 2.52 eV for the minority spin, which add in squares. In these sums the two spins have 0.35 and 0.26 states per eV and atom, with root-mean-square velocities of 3.57 and 4.27 × 10⁵ m/s. With one relaxation time, the current's spin polarisation is 4%, in favour of the minority spin.", "The remaining notes are on the crystal's structure and ground state.", "The magnetic order is undecided, since the lowest states are too close to rank with confidence. DFT often gives a metal weak moments that the real one lacks, so this one's may not be real."]}, "run_times": {"this_property": ["r²SCAN single point with band energies, 7 runs (6 atoms, 784 k-points, spin-polarised): from 13 s (bands at 72 k-points) to 49 s (bands at 1,014 k-points) on 16 vCPUs (AMD EPYC), summing to 2.9 min.", "BoltzTraP2, band interpolation and Boltzmann transport, 4 runs (6 atoms, 9 bands): from 4 s (72 irreducible k-points) to 11 s (1,014 irreducible k-points) on 4 vCPUs (AMD EPYC), summing to 27 s.", "Together these used 47 vCPU-minutes."]}}